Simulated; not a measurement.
{"formula": "BaCoP", "space_group": "P4/nmm", "property": "magnetic ground state among collinear orders", "method": {"name": "r²SCAN+rVV10", "program": "dft", "known_error": "On metals of V to Ni other than oxides and halides in our tests, it told rightly whether a magnet has a net moment or is an antiferromagnet in 82 of 96, made strong magnets' net moments 14% too large on average, and gave moments to 13 of 22 that have no magnetic order. Its competing phases and elements may have used any of our builds. Put on one zero, their energies agreed within 0.13 meV per atom in nine of ten, but about one magnetic run in fifty ended in another state."}, "notes": ["The moments are spins alone, and a site's is that within a sphere whose radius is about 0.4 of its atom's shortest bond.", "r²SCAN puts the magnetic metals Cr, Fe and Co too low in energy beside many of their compounds, so one that has been made can seem unstable, most of all where that element is among its competing phases.", "Plain r²SCAN's moments in the antiferromagnetic metals that we tested were about right where the measured ones are large, but 1 to 2 μB too high where those are about 2 μB or less. Plain r²SCAN also gives moments, small or large, to many metals that have no magnetic order."], "caution": "Some of these results are doubtful; see the notes after them.", "values": {"magnetic_order": "antiferromagnetic", "kind_of_order_is_decided_in_this_method": false, "net_moment_μB_per_formula_unit": 0.0, "site_moments_μB": {"Co": [0.63, -0.63]}, "list_of_orders": [{"order": "the ground state's order (spins opposed in none of the Co–Co pairs at 2.73 Å and all at 9.84 Å)", "energy_meV_per_magnetic_atom": -2.9}, {"order": "spins opposed in none of the Co–Co pairs at 2.73 Å and half at 9.84 Å", "energy_meV_per_magnetic_atom": -0.8}, {"order": "parallel spins", "energy_meV_per_magnetic_atom": 0}, {"order": "spins opposed in half of the Co–Co pairs at 2.73 Å and none at 9.84 Å", "energy_meV_per_magnetic_atom": 40}, {"order": "spins opposed in all of the Co–Co pairs at 2.73 Å and all at 9.84 Å (0.3 μB on Co)", "energy_meV_per_magnetic_atom": 100}]}, "structure": {"origin_choice": 2, "cell": {"a": 3.862, "c": 9.831}, "sites": [["Ba", "2c", 0.25, 0.25, 0.2836], ["Co", "2a", 0.75, 0.25, 0], ["P", "2c", 0.25, 0.25, 0.8891]], "relaxed_in": "r²SCAN+rVV10", "starting_structure": "a calculated one from the Alexandria database"}, "ground_state": {"method": "r²SCAN+rVV10", "program": "dft", "energy_above_hull_meV_per_atom": 74}, "notes_on_the_results": {"notes": ["By their coarse meshes of k-points, the list's energies can be several meV off.", "Another structure of this formula, one from OQMD in space group Cmce, lies 32 meV per atom below the crystal.", "The magnetic order is undecided, since the lowest states are too close to rank with confidence. One of them has a net moment of 0.5 μB per formula unit, and the values are for another. Spins are parallel out to 8.64 Å, and opposed in all of the Co–Co pairs at 9.83 Å and in none at 9.85 Å. The spins form alternating (001) layers, 9.8 Å apart.", "This is the lowest state found from 13 collinear starts. The list's distances and energies, per Co, are from rougher runs with fewer k-points, on the structure relaxed from parallel spins. With the two compared states relaxed and with the full k-points, this state lies 0.4 meV per Co below parallel spins. The list leaves out further states, from +43 up."]}}